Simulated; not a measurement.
{"formula": "Sn3Te2S", "space_group": "Immm", "property": "surface energy and work function", "of": {"face": "(1 0 1)", "terminations": ["half a plane of SnS, with Te at 1.34 Å beneath it as cut", "half a plane of SnS, with Te at 1.34 Å beneath it as cut"]}, "method": {"name": "r²SCAN+rVV10 on a slab", "program": "dft"}, "notes": ["The cut leaves half of one plane on each side, and a face that ends in a whole plane can have very different values.", "The cut breaks 9.4 Sn–Te (3.13 to 3.16 Å) and 7.1 Sn–S (2.91 to 3.10 Å) bonds per nm², for the two new faces together.", "The slab's two sides end in the same planes, but their atoms may lie differently, so its energy and stress are their means, and any pair of numbers has one for each.", "The slab is bare and stoichiometric. A learned potential (PET-OMat) chose its cut and starting positions, from which r²SCAN+rVV10 relaxed it, with its middle held.", "The values leave out spin–orbit coupling.", "The remaining notes are on the crystal's structure and ground state.", "The ground state's two gaps alone don't show whether spin–orbit coupling has inverted the bands."], "caution": "Some of these results are doubtful; see the notes after them.", "values": {"mean_surface_energy_J_per_m2": null, "work_function_eV": null}, "structure": {"cell": {"a": 4.342, "b": 6.194, "c": 13.003}, "sites": [["Sn", "2a", 0, 0, 0], ["Sn", "4i", 0, 0, 0.3506], ["Te", "4j", 0.5, 0, 0.1737], ["S", "2d", 0.5, 0, 0.5]], "relaxed_in": "r²SCAN+rVV10", "starting_structure": "a calculated one from the Alexandria database", "slab": {"atoms": 48, "thickness_A": 16.5, "surface_cell": {"a": 7.52, "b": 11.55, "gamma": 102.1}}}, "ground_state": {"method": "r²SCAN+rVV10", "program": "dft", "energy_above_hull_meV_per_atom": 71, "magnetic_order": "none"}, "notes_on_the_results": {"notes": ["More than 3.5 Å below the face, neighbouring atoms move 0.6 Å against each other as the slab relaxes, so it may no longer be a piece of this crystal. So its figures are unreliable, and none is given as a value.", "The remaining notes are on the crystal's structure and ground state.", "The ground state's bands, in r²SCAN+rVV10, touch or overlap only slightly, and that functional can close a real gap."], "on_the_method": {"known_error": "None applies, since it gives no value."}}, "run_times": {"this_property": ["The learned potential PET-OMat, first guess at the structure, which DFT may not use (6 atoms): 6 s on 4 vCPUs (AMD EPYC).", "The learned potential PET-OMat, screening and relaxations of candidate slabs, 4 runs (at most 128 atoms): from 30 s (1 face) to 2.8 min (14 faces) on 16 vCPUs, summing to 5.2 min.", "r²SCAN+rVV10 relaxation in a fixed cell, 7 runs (cell with vacuum): from 34 s (12 atoms, 54 k-points, 6 steps) to 6.0 min (48 atoms, 20 k-points, 6 steps) on 16 vCPUs (Intel Xeon), summing to 15 min.", "r²SCAN+rVV10 single point, 13 runs: from 13 s (12 atoms, 117 k-points, cell with vacuum) to 3.7 min (48 atoms, 40 k-points, cell with vacuum) on 16 vCPUs, summing to 16 min.", "r²SCAN+rVV10 single point with band energies, 6 runs (cell with vacuum): from 17 s (12 atoms, 117 k-points, bands at 26 k-points) to 1.8 min (36 atoms, 52 k-points, bands at 21 k-points) on 16 vCPUs (Intel Xeon), summing to 7.7 min.", "Together these used 12 vCPU-hours.", "These runs were for 7 cuts of its faces together."]}}